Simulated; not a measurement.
{"material": "amorphous Sn₈₀Hf₂₀ oxide", "nominal_atomic_percent": {"Hf": 6.67, "O": 66.67, "Sn": 26.67}, "how_its_cells_were_made": "The learned potential PET-MAD-S 1.6 cooled 6 melts of about 102 atoms (starting temperature 3400 to 3800 K) at 76 to 83 K/ps, with its pressure corrected to DFT's, to 45% of their starting temperature, and then to 300 K in a few ps. VASP, in r²SCAN+rVV10 without spin, then relaxed each glass's atoms and volume at 0 K. Springs kept the hot anions from pairing. So fast a quench leaves more disorder than a real glass has, and the composition may really crystallise or unmix.", "cell": "Number 2 of 6. One cell's values scatter about the glass's.", "atoms_in_the_cell": {"Hf": 7, "O": 68, "Sn": 27}, "structure": {"method": "A learned potential's quench, last relaxed in r²SCAN+rVV10 by our DFT code.", "cubic_cell_side_angstrom": 10.797, "positions_angstrom": {"Hf": [[8.2, 8.9, 0.8], [9.31, 0.53, 9.27], [1.18, 8.36, 1.06], [4.96, 6.43, 4.83], [2.11, 10.45, 3.64], [5.97, 10.77, 9.75], [6.97, 1.71, 1.38]], "O": [[3.18, 0.31, 5.49], [8.79, 4.91, 0.49], [2.67, 2.31, 10.47], [1.53, 9.15, 9.99], [1.99, 6.06, 8.34], [9.22, 5.62, 8.56], [8.83, 2.29, 0.07], [7.84, 7.45, 10.15], [0.19, 8.07, 7.77], [0.74, 9.9, 5.2], [5.93, 1.96, 10.16], [5.59, 6.22, 0.22], [1.11, 4.46, 4.6], [8.52, 10.01, 5.1], [2.31, 10.3, 1.44], [2.69, 9.58, 7.39], [0.35, 4.24, 7.25], [0.23, 0.78, 10.71], [4.0, 7.46, 8.97], [1.63, 6.28, 1.6], [6.19, 2.16, 3.4], [2.84, 3.75, 7.73], [3.99, 10.32, 10.16], [8.47, 7.74, 7.22], [3.06, 1.45, 3.17], [9.39, 9.37, 9.84], [3.57, 3.98, 1.89], [4.89, 0.82, 8.0], [0.6, 3.43, 2.09], [0.9, 1.98, 5.61], [3.34, 7.92, 1.01], [4.45, 9.56, 3.28], [3.7, 3.47, 4.78], [7.53, 0.89, 8.44], [5.39, 0.57, 1.3], [3.16, 6.22, 3.69], [4.9, 8.34, 5.61], [0.28, 4.12, 10.22], [3.92, 5.77, 6.45], [6.22, 3.64, 1.08], [10.03, 9.24, 1.75], [1.43, 6.93, 5.8], [3.43, 5.04, 10.44], [5.94, 9.26, 8.31], [5.44, 6.02, 2.79], [5.93, 2.59, 6.01], [9.09, 5.25, 5.56], [5.79, 0.06, 5.38], [6.45, 5.15, 5.55], [10.36, 5.93, 2.92], [0.36, 0.61, 3.01], [8.75, 1.32, 2.47], [8.03, 7.16, 2.0], [6.03, 8.98, 0.27], [7.76, 0.07, 0.12], [5.13, 3.82, 8.92], [10.23, 10.6, 7.47], [6.12, 6.21, 8.09], [10.68, 7.09, 10.77], [10.17, 2.33, 8.58], [9.99, 7.86, 4.51], [1.8, 1.12, 8.42], [1.56, 8.56, 3.08], [7.49, 9.79, 2.65], [6.96, 7.44, 4.56], [7.87, 4.69, 3.16], [7.74, 3.73, 7.96], [8.78, 2.47, 5.07]], "Sn": [[7.78, 5.72, 7.09], [6.33, 9.33, 4.24], [5.93, 7.59, 9.52], [4.05, 5.43, 8.49], [1.3, 0.35, 6.67], [6.2, 2.4, 7.97], [9.1, 3.84, 9.52], [1.17, 6.76, 3.88], [2.1, 8.01, 8.42], [9.56, 7.52, 9.07], [8.64, 6.49, 3.88], [10.75, 5.3, 1.03], [10.4, 1.83, 1.46], [10.34, 3.44, 5.65], [2.35, 3.35, 3.33], [9.41, 10.36, 3.37], [4.43, 3.3, 0.02], [9.87, 8.93, 6.24], [7.15, 3.47, 4.62], [2.19, 0.33, 10.27], [3.77, 6.02, 1.55], [4.62, 9.95, 6.85], [1.33, 3.08, 8.82], [4.34, 9.64, 1.31], [4.6, 1.67, 4.68], [1.99, 5.14, 6.45], [6.99, 5.49, 1.46]]}}, "density": {"method": "The volume that VASP's r²SCAN+rVV10 gave after the learned potential's quench.", "known_error": "It was 4% from the measured density (root mean square) in 45 oxide glasses and dense films.", "g_per_cm3": 7.31}, "thermal_conductivity": {"method": "Calculated by the harmonic theory of Allen and Feldman, in r²SCAN+rVV10 without spin, by our plane-wave PAW DFT code. That relaxed the cell's atoms again at its volume, to 0.003 eV/Å, and found its force constants by perturbation theory, at 500 eV and Γ. They were interpolated to 4×4×4 wavevectors, with the long-ranged forces of the Born charges. A mode's diffusivity sums its couplings to the others by the heat flux, and we gave that sum's delta function a Gaussian's standard deviation of 1.1 meV, which is four spacings of the lower half of the modes. The modes have Bose–Einstein statistics, and the structure is frozen at every temperature. Anharmonicity, the long free paths of sound waves, any electrons' heat and a film's interfaces are left out.", "known_error": "It usually reads low, and it failed its check on films. For about 55 bulk oxide glasses at room temperature, it gave a median 0.8 of the measured value, and 0.65 to 1.1 for eight in ten. About a quarter of those were measured as diffusivities, which we multiplied by our own heat capacities. For 19 oxide and nitride films the median was 0.8 too, but that range was 0.5 to 1.6, and it predicted the changes between one laboratory's films no better than assuming none. In–Zn and In–Ga–Zn oxides read 0.45 to 0.75, and no oxide of Hf or Zr could be checked. Other temperatures are nearly unchecked, and the cold values can be much lower still, as Si₃N₄'s was at 100 K.", "at_300_k_w_per_m_k": 0.857, "along_x_y_and_z_at_300_k_w_per_m_k": [0.866, 0.863, 0.842], "by_temperature_w_per_m_k": {"100 K": 0.437, "150 K": 0.597, "200 K": 0.713, "250 K": 0.797, "300 K": 0.857, "400 K": 0.932, "500 K": 0.973, "600 K": 0.998}}, "dielectric_response": {"method": "Perturbation theory in r²SCAN+rVV10 by our DFT code, on a shifted 2×2×2 mesh, with the ions' part from the harmonic modes at Γ. One soft mode can dominate that part in a cell.", "known_error": "These weren't themselves checked against measurements. In 356 oxide cells both constants were a median 2% above those of a method in VASP, whose static constant erred by about 25% against measured oxides. That one was 1.6 to 1.8 times too high for five of nine films with much La or Zr, and only 0.4 to 0.6 of the four highest measured constants, those of Nb₂O₅, SrTa₂O₆, LaLuO₃ and a bismuth borate.", "electronic_dielectric_constant": 4.34, "static_dielectric_constant": 15.1, "mean_born_charges_e": {"Hf": 4.91, "O": -2.17, "Sn": 4.2}}, "run_times": ["r²SCAN+rVV10 relaxation, perturbation theory with a field and Allen–Feldman sums in our DFT code (102 atoms): 694 s on 16 vCPUs (AMD EPYC)."]}